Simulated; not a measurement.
{"material": "Fe(110) on Ta₂C(01−11) (anti-CdI₂ structure)", "family": "metal films on conducting carbides and nitrides", "design": {"metal": "Fe(110)", "substrate": "Ta2C(01-11)"}, "interface": "Fe(110) on Ta₂C(01−11) (anti-CdI₂ structure)", "metal_structure": "bcc", "model": "A clean film on a clean face, at 0 K. It is strained to a common cell with at least six of its atoms to a layer, and never to a smaller one or a multiple of that, even where the two lattices match, so it usually meets the face at many different sites. The work of adhesion is the work to part them, or twice the metal's surface energy if that is less. The contact angle follows from it by the Young–Dupré equation.", "method": "r²SCAN+rVV10 with PAW at 450 eV, in the DFT code. The learned potential PET-MAD searched for the face's reconstruction and the film's placing, and DFT relaxed the lowest that it found, with the ceramic's lower half held and the film's outer layers rigid. There is no dipole correction. Each material's crystal and surface energy, and an insulator's band edges, were calculated once beforehand, and aren't among this design's timed runs.", "check_against_measurements": {"summary": "The work of adhesion was compared with published wetting, mostly read at second hand (Samsonov 1980, Xiao 1996, Nicholas 1998, Frage 2002, and others). Nearly all is of liquid drops, whose works were divided by 0.78, the median ratio of the liquids' measured tensions to the calculated surface energies. Only six pairs on these crystals were scored, too few for a verdict. Changes between Ag, Cu, Co and Ni on TiN were 0.89 J/m² off, against 1.68 for predicting none. The one change of substrate was 2.7 J/m² off, against a single doubtful angle for Co on ZrN, so the least change is supported only for a change of metal. On TiN and TiC, Ag, Cu, Co and Sn came out 0.5 to 1.2 J/m² too high. Pairs that reacted in the laboratory or were disputed were left out, though some are allowed here, such as Co on TiC. The angle was not scored, and the height is unchecked. Those six are all on the rock salt structure. Two that were found later, Cu on Mo₂C and Ag on Ti₂SnC, were missed by 0.1 and 0.2 J/m². The second was calculated to wet fully, so its value is just twice silver's surface energy. The other structures are unchecked, as are films of Sb, Bi and compounds.", "properties": {"work of adhesion": {"bar": "missed, with an error in a change of 1.30 J/m² where at most 0.45 was allowed, on 4 independent changes where 8 were needed", "least_change_taken_as_resolved": "1.5 J/m²"}}}, "warnings": ["PET-MAD has no spin and distorts iron films, so this placing is little better than random. A defect left in the film can lower the work by about 0.25 J/m².", "The pair was screened for reactions by a potential with no spin, which can miss this metal's."], "work_of_adhesion_J_per_m2": 4.17, "work_to_part_J_per_m2": 4.17, "work_to_part_before_sides_relax_J_per_m2": 4.56, "work_to_part_by_PET_MAD_J_per_m2": 5.05, "given_back_as_sides_relax_J_per_m2": {"film": 0.27, "ceramic": 0.12}, "contact_angle_degrees": 62, "metal_surface_energy_J_per_m2": 2.84, "ceramic_surface_energy_mean_of_both_faces_J_per_m2": 3.0, "first_layer_above_highest_ceramic_atom_angstrom": 2.05, "first_layer_to_nearest_ceramic_atom": {"Fe–Ta": {"least_angstrom": 2.43, "mean_angstrom": 2.61, "film_atoms": 6, "film_atoms_near_the_least": 5, "near_means_within_angstrom": 0.35}, "Fe–C": {"least_angstrom": 2.08, "mean_angstrom": 2.86, "film_atoms": 6, "film_atoms_near_the_least": 2, "near_means_within_angstrom": 0.35}}, "in_the_top_angstrom_of_a_cell_of_the_bare_face": "1 C and 2 Ta", "area_angstrom2": 34.9, "film_principal_strains": [0.0274, -0.0187], "angle_as_laid_between_film_shortest_in_plane_bond_and_face_shortest_repeat_degrees": 21.9, "k_mesh": [5, 4, 1], "crystals": ["Ta₂C is indexed in P-3m1, with a = 3.103 Å, c = 4.933 Å, as DFT relaxed it. It started from the Crystallography Open Database's entry 8101059, which PET-MAD relaxed first."], "structure_relaxed_by_PET_MAD": {"cell_angstrom": [[1.551, 5.617, 0.0], [-6.206, 0.0, 0.0], [0.0, 0.0, 25.971]], "elements": ["Ta", "Ta", "C", "C", "Ta", "Ta", "Ta", "Ta", "C", "C", "Ta", "Ta", "Ta", "Ta", "C", "C", "Ta", "Ta", "Ta", "Ta", "C", "C", "Ta", "Ta", "Fe", "Fe", "Fe", "Fe", "Fe", "Fe", "Fe", "Fe", "Fe", "Fe", "Fe", "Fe", "Fe", "Fe", "Fe", "Fe", "Fe", "Fe", "Fe", "Fe", "Fe", "Fe", "Fe", "Fe"], "positions_angstrom": [[-1.551, 1.054, 5.564], [-4.654, 1.054, 5.564], [-3.103, 2.546, 5.5], [0.0, 2.546, 5.5], [-1.551, 4.025, 5.847], [-4.654, 4.025, 5.847], [-3.103, 2.325, 7.819], [-0.0, 2.325, 7.819], [-1.551, 3.856, 7.987], [-4.654, 3.856, 7.987], [-3.103, 5.385, 8.174], [0.0, 5.385, 8.174], [-1.553, 3.601, 10.188], [-4.648, 3.608, 10.158], [-3.099, 5.142, 10.367], [-0.007, 5.143, 10.34], [-3.112, 1.042, 10.581], [-0.009, 1.042, 10.524], [-3.102, 4.934, 12.578], [0.032, 4.918, 12.498], [-3.096, 0.783, 12.899], [-0.009, 0.814, 12.715], [-1.557, 2.319, 12.986], [-4.685, 2.338, 12.81], [-2.164, 7.046, 14.881], [-1.328, 4.935, 14.584], [-4.584, 6.011, 14.732], [-3.302, 3.806, 14.844], [0.113, 7.913, 15.365], [-4.123, 9.204, 14.685], [-1.634, 8.212, 16.788], [-0.132, 6.142, 16.582], [-3.94, 7.541, 16.521], [-2.6, 5.47, 16.561], [-0.812, 3.856, 16.684], [-4.724, 4.404, 16.624], [-2.588, 7.015, 18.452], [-1.036, 5.143, 18.452], [-4.915, 6.079, 18.452], [-3.363, 4.207, 18.452], [-0.261, 7.951, 18.452], [-4.139, 8.888, 18.452], [-2.2, 8.419, 20.471], [-0.648, 6.547, 20.471], [-4.527, 7.483, 20.471], [-2.976, 5.611, 20.471], [-1.424, 3.738, 20.471], [-5.303, 4.675, 20.471]]}, "structure_relaxed_by_DFT": {"cell_angstrom": [[1.551, 5.617, 0.0], [-6.206, 0.0, 0.0], [0.0, 0.0, 25.971]], "elements": ["Ta", "Ta", "C", "C", "Ta", "Ta", "Ta", "Ta", "C", "C", "Ta", "Ta", "Ta", "Ta", "C", "C", "Ta", "Ta", "Ta", "Ta", "C", "C", "Ta", "Ta", "Fe", "Fe", "Fe", "Fe", "Fe", "Fe", "Fe", "Fe", "Fe", "Fe", "Fe", "Fe", "Fe", "Fe", "Fe", "Fe", "Fe", "Fe", "Fe", "Fe", "Fe", "Fe", "Fe", "Fe"], "positions_angstrom": [[-1.551, 1.054, 5.564], [-4.654, 1.054, 5.564], [-3.103, 2.546, 5.5], [0.0, 2.546, 5.5], [-1.551, 4.025, 5.847], [-4.654, 4.025, 5.847], [-3.103, 2.325, 7.819], [-0.0, 2.325, 7.819], [-1.551, 3.856, 7.987], [-4.654, 3.856, 7.987], [-3.103, 5.385, 8.174], [0.0, 5.385, 8.174], [-1.55, 3.622, 10.175], [-4.636, 3.631, 10.149], [-3.089, 5.166, 10.353], [0.013, 5.156, 10.343], [-3.082, 1.06, 10.523], [0.008, 1.065, 10.513], [-3.06, 5.005, 12.551], [0.048, 4.952, 12.507], [-3.072, 0.839, 12.8], [0.009, 0.861, 12.705], [-1.538, 2.372, 12.917], [-4.614, 2.38, 12.781], [-2.455, 6.89, 14.989], [-1.066, 4.995, 14.893], [-4.787, 6.054, 14.741], [-3.382, 3.966, 14.921], [-0.173, 7.865, 15.334], [-4.162, 8.847, 14.95], [-2.142, 8.341, 17.028], [-0.592, 6.398, 17.048], [-4.434, 7.383, 16.983], [-2.922, 5.517, 16.962], [-1.322, 3.704, 17.066], [-5.212, 4.61, 16.941], [-2.49, 6.928, 19.018], [-0.938, 5.055, 19.018], [-4.817, 5.991, 19.018], [-3.265, 4.119, 19.018], [-0.163, 7.864, 19.018], [-4.041, 8.8, 19.018], [-2.102, 8.332, 21.036], [-0.55, 6.459, 21.036], [-4.429, 7.396, 21.036], [-2.878, 5.523, 21.036], [-1.326, 3.651, 21.036], [-5.205, 4.587, 21.036]]}, "run_times": ["search of a film's placings with PET-MAD (48 atoms): 54 s on 16 vCPUs (AMD EPYC).", "r²SCAN+rVV10 relaxation of a slab, 5 runs (24 to 48 atoms): 16 to 543 s each on 16 vCPUs (AMD EPYC, Intel Xeon)."]}